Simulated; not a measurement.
{"formula": "Li4RuH6", "space_group": "R-3c", "property": "effective masses", "method": {"name": "r²SCAN without spin–orbit coupling or phonons, as the bare bands' conductivity masses, averaged over each edge's carriers at 300 K", "program": "The DFT code and BoltzTraP2 26.3.1"}, "notes": ["A carrier's mass is the harmonic mean over directions.", "The distance to the next band is the least at one k-point, among the states within 0.1 eV of the edge.", "Spin–orbit coupling splits a degenerate valence top, and can make the holes' density-of-states mass lighter.", "The remaining notes are on the crystal's structure and ground state.", "The gap in r²SCAN is typically 20 to 30% too narrow, by our tests."], "caution": "Some of these results are doubtful; see the notes after them.", "values": {"electron_mass_mₑ": 0.76, "electron_masses_by_direction_mₑ": {"in the ab plane": 0.75, "along c": 0.77}, "electron_density_of_states_mass_mₑ": 1.7, "effective_density_of_conduction_states_at_300_K_per_cm3": 5.6e+19, "conduction_bottom_at": "Γ", "distance_to_the_next_conduction_band_eV": 0.0, "hole_mass_mₑ": 9.1, "hole_masses_by_direction_mₑ": {"in the ab plane": 8.5, "along c": 11}, "hole_density_of_states_mass_mₑ": 15, "effective_density_of_valence_states_at_300_K_per_cm3": 1.4e+21, "valence_top_at": "Γ", "distance_to_the_next_valence_band_eV": 0.0}, "structure": {"cell": {"a": 8.108, "c": 9.894}, "sites": [["Li", "6a", 0, 0, 0.25], ["Li", "18e", 0.3851, 0, 0.25], ["Ru", "6b", 0, 0, 0], ["H", "36f", 0.0414, 0.1886, 0.3999]], "relaxed_in": "r²SCAN", "starting_structure": "a calculated one from the Materials Project"}, "ground_state": {"method": "r²SCAN", "program": "dft", "energy_above_hull_meV_per_atom": 0, "magnetic_order": "none"}, "notes_on_the_results": {"notes": ["Two bands meet at the conduction bottom.", "Two bands meet at the valence top."], "on_the_method": {"known_error": "We have no test on bands as narrow as its holes', whose masses depend strongly on the functional, and whose real carriers often hop as small polarons."}}, "run_times": {"this_property": ["r²SCAN single point with band energies (22 atoms, 54 k-points, bands at 38 k-points): 9 s on 4 vCPUs (AMD EPYC).", "r²SCAN single point with band energies, 5 runs (22 atoms, 54 k-points): from 6 s (bands at 147 k-points) to 9 s (bands at 320 k-points) on 16 vCPUs (AMD EPYC), summing to 40 s.", "BoltzTraP2, band interpolation and Boltzmann transport (22 atoms, 8 bands, 630 irreducible k-points): 19 s on 4 vCPUs (AMD EPYC).", "Together these used 13 vCPU-minutes."]}}